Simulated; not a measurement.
{"formula": "CaBi2O5", "space_group": "C2/c", "property": "spin–orbit splittings at the band edges", "method": {"name": "r²SCAN with spin–orbit coupling", "program": "dft", "known_error": "In our tests on 11 semiconductors with no atom heavier than tellurium, r²SCAN's split-off energies were typically 5% under the measured ones (in Carrier and Wei, arXiv:cond-mat/0403409), while its gaps are usually too narrow, and its spin splittings have had only one test against measurement (Sakano et al., arXiv:1205.3005)."}, "notes": ["The bands, and so the gap, were made self-consistent with spin–orbit coupling, with no atom moved.", "The crystal has an inversion, which with time reversal keeps every level twofold, so no band's spins are split.", "Coordinates of k are in the reciprocal axes of the conventional cell."], "caution": "The crystal's structure or ground state is in some doubt; see the notes after the results.", "structure": {"cell": {"a": 12.846, "b": 11.474, "c": 11.177, "beta": 90.48}, "sites": [["Ca", "4e", 0, 0.1771, 0.25], ["Ca", "8f", 0.1659, 0.3601, 0.0715], ["Bi", "8f", 0.0033, 0.1419, 0.9424], ["Bi", "8f", 0.1613, 0.3656, 0.4316], ["Bi", "8f", 0.167, 0.3189, 0.7519], ["O", "4e", 0, 0.7386, 0.25], ["O", "8f", 0.0024, 0.2937, 0.4271], ["O", "8f", 0.0055, 0.0411, 0.1055], ["O", "8f", 0.1626, 0.4438, 0.6168], ["O", "8f", 0.1589, 0.2024, 0.5936], ["O", "8f", 0.1619, 0.2031, 0.9078], ["O", "8f", 0.1591, 0.4473, 0.8809], ["O", "8f", 0.1784, 0.2375, 0.2479]], "relaxed_in": "r²SCAN", "starting_structure": "a calculated one from the Materials Project"}, "values": {"r²SCAN_gap_without_the_coupling_eV": 0.16, "r²SCAN_gap_with_the_coupling_eV": 0.14, "valence_top_at": "Γ", "conduction_bottom_at": "zone-boundary point k = (1, 0, 0)", "valence_spin_splitting_meV": 0, "valence_spin_splitting_coefficient_α_eV_Å": 0, "conduction_spin_splitting_meV": 0, "conduction_spin_splitting_coefficient_α_eV_Å": 0}, "ground_state": {"method": "r²SCAN", "program": "dft", "energy_above_hull_meV_per_atom": 93, "magnetic_order": "none"}, "notes_on_the_results": {"notes": ["Without the coupling, neither edge is a threefold level that lies clear of the other bands, so no split-off energy is given.", "The remaining notes are on the crystal's structure and ground state.", "Another structure of this formula, one from the Materials Project in space group Pbca, lies 85 meV per atom below the crystal.", "The ground state's band edges weren't searched for again with spin–orbit coupling, so its gap with that may be too wide.", "In r²SCAN, a gap as narrow as this crystal's is often half the real one, or less."]}, "run_times": {"this_property": ["r²SCAN+SOC single point with band energies (48 atoms, 24 k-points, with a search for the band edges over many further k-points): 91 s on 16 vCPUs (Intel Xeon)."]}}